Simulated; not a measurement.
{"formula": "SrS3", "space_group": "Aea2", "property": "Pockels effect", "method": {"name": "r²SCAN perturbation theory for χ⁽²⁾, the Raman tensors and the Born charges, and r²SCAN+rVV10 finite displacements for the vibrations at Γ, in a clamped cell at 0 K and at low optical frequency", "program": "The DFT code, with our own scripts for combining those by Veithen, Gonze and Ghosez's formula", "known_error": "The error of these figures isn't known, since our tests against measurement counted no such run."}, "notes": ["The remaining notes are on the crystal's structure and ground state.", "A real form can lie above another if it is made at high pressure or temperature. DFT can also misrank two forms, as r²SCAN puts rutile above anatase, and hcp Co above bcc.", "The gap in r²SCAN+rVV10 is typically 20 to 30% too narrow, by our tests."], "caution": "Some of these results are doubtful; see the notes after them.", "values": {"largest_r_pm_per_V": null, "largest_n3r_pm_per_V": null, "largest_n3r_over_the_permittivity_along_the_field_pm_per_V": null}, "structure": {"cell": {"a": 6.825, "b": 8.121, "c": 7.088}, "sites": [["Sr", "4a", 0, 0, 0], ["S", "4a", 0, 0, 0.4635], ["S", "8b", 0.1394, 0.1673, 0.6405]], "relaxed_in": "r²SCAN+rVV10", "starting_structure": "a calculated one from the Materials Project"}, "ground_state": {"method": "r²SCAN+rVV10", "program": "dft", "energy_above_hull_meV_per_atom": 22, "magnetic_order": "none"}, "notes_on_the_results": {"notes": ["This run failed a check, so its figures are only in these notes, as calculated, and aren't given as values. The polar vibrations' springs are so weak, above all that of the one at 42 cm⁻¹, that an error of 0.06 eV/Å² in the force constants could change the result by more than a quarter. That vibration's kinetic energy is 52% S and 48% Sr.", "The electrons' response keeps r²SCAN's own gap, which is about 1.5 eV on its k-mesh, though a mesh can miss the band edges. The cell is clamped, as above its acoustic resonances, so the part that a piezoelectric strain adds is left out.", "r in pm/V, with its electrons' and its ions' parts in brackets, and x, y and z along a, b and c: r₅₁ = −9.94 (+4.35, −14.3), r₁₃ = +5.52 (+4.33, +1.18), r₃₃ = +3.37 (+2.28, +1.08), r₂₃ = −1.34 (−1.71, +0.36), r₄₂ = −0.36 (−1.84, +1.48), and symmetry gives the rest.", "The largest coefficient for any polarisation of the light and direction of the field is 10.9 pm/V, for light polarised at θ = 46° from z and φ = 0° from x, and a field at θ = 66° from z and φ = 180° from x. The clamped permittivity along that field is 14.4.", "Of that coefficient, taken as positive, the electrons give −2.57 pm/V and the ions +13.5. The ions' largest part comes from the vibration at 42 cm⁻¹ (+13.4 pm/V, with its kinetic energy 52% on S and 48% on Sr). An assumed error of 0.06 eV/Å² in the force constants could change the largest r by about 2.73 pm/V.", "The electrons' refractive index n at low frequency is 2.202 for light polarised along a, 2.281 along b and 2.198 along c. A field E changes the refractive index n by −n³rE/2.", "The product n³r reaches 116 pm/V, for about the same light and field as r.", "The ratio of n³r to the clamped permittivity along the field reaches 9.54 pm/V, for light polarised at θ = 50° from z and φ = 0° from x, and a field at θ = 31° from z and φ = 180° from x. There n is 2.201, the clamped permittivity is 10.0, and r is 8.96 pm/V, of which the electrons give +0.84 pm/V and the ions +8.12. The ions' largest part comes from the vibration at 42 cm⁻¹ (+7.36 pm/V, with its kinetic energy 52% on S and 48% on Sr). An assumed error of 0.06 eV/Å² in the force constants could change the r in the largest n³r over the permittivity by about 1.51 pm/V.", "The remaining notes are on the crystal's structure and ground state.", "In a separate calculation of its elastic constants at 0 K, a strain lowered the structure's energy, so it came out mechanically unstable. These values are for it undistorted.", "Another structure of this formula, one built by analogy with a form of BaS₃, in space group P-42_1m, lies 10 meV per atom below the crystal."]}, "run_times": {"this_property": ["r²SCAN DFPT Raman tensors and χ⁽²⁾ with their ground state (8 atoms, 100 k-points, 180-point k-mesh for the density and further k-points of its own for the field's response): 2.1 min on 16 vCPUs (AMD EPYC).", "r²SCAN+rVV10 finite-difference Γ-point phonons with their ground state, 2 runs (8 atoms): 78 s (128 k-points) and 4.6 min (500 k-points) on 16 vCPUs (Intel Xeon).", "r²SCAN DFPT permittivity and Born charges with their ground state (8 atoms, 128 k-points, further k-points of its own for the field's response): 29 s on 16 vCPUs (Intel Xeon).", "Together these used 2.3 vCPU-hours."]}}